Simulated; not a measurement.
{"formula": "LaAu(CO3)2", "space_group": "C2/c", "property": "relaxed structure and formation energy", "method": {"name": "r²SCAN", "program": "dft", "known_error": "On oxides and halides in our tests, it missed measured formation enthalpies by 0.07 eV per atom and volumes by 1% on average. Its competing phases and elements may have used any of our builds. Put on one zero, their energies agreed within 0.13 meV per atom in nine of ten, but about one magnetic run in fifty ended in another state."}, "notes": ["A learned potential took the relaxation's first steps, and DFT finished it. No distortion of lower symmetry was looked for, except any that an order of spins or orbitals brings, so the crystal may be unstable against one.", "The values with spin–orbit coupling rest on a further run, with no atom moved. All the others leave it out.", "The hull is built from a list of measured and predicted phases of these elements, in the same method. Most of those were relaxed by a learned potential and then loosely by DFT, which in a few left the potential's cell as it was.", "In our tests the cohesive energies of 22 transition metals missed by 0.4 eV per atom on average, and a compound carries its elements' errors in proportion.", "A label such as O1 counts that element's sites, in the structure's order.", "Our list of phases has no other structure of this formula, so none was compared.", "In our tests on compounds of Rh, Ir, Pd, Pt or Au with oxygen or a halogen, the gap in r²SCAN was typically 30 to 50% narrower than HSE06's, which may itself be too wide.", "With spin–orbit coupling a gap in r²SCAN is usually too narrow, so it needn't be nearer the real one than the gap without."], "structure": {"cell": {"a": 9.75, "b": 9.218, "c": 7.805, "beta": 124.48}, "sites": [["La", "4e", 0, 0.0831, 0.25], ["Au", "4e", 0, 0.5907, 0.25], ["C", "8f", 0.24, 0.3646, 0.205], ["O", "8f", 0.1239, 0.0923, 0.6278], ["O", "8f", 0.1446, 0.2748, 0.2062], ["O", "8f", 0.2141, 0.4241, 0.0366]], "relaxed_in": "r²SCAN", "before_relaxation": {"source": "a calculated one from the Alexandria database", "space_group": "C2/c", "cell": {"a": 9.684, "b": 9.494, "c": 7.767, "beta": 123.51}, "sites": [["La", "4e", 0, 0.0869, 0.25], ["Au", "4e", 0, 0.5899, 0.25], ["C", "8f", 0.2424, 0.3643, 0.208], ["O", "8f", 0.1201, 0.0927, 0.6267], ["O", "8f", 0.1495, 0.2734, 0.2131], ["O", "8f", 0.2136, 0.4257, 0.0384]]}}, "values": {"formation_energy_eV_per_atom": -1.87, "energy_above_hull_meV_per_atom": 64, "cohesive_energy_eV_per_atom": 5.83, "band_gap_eV": 4.22, "gap_is_direct": false, "least_direct_gap_eV": 4.27, "density_g_per_cm3": 5.24, "volume_Å3_per_atom": 14.46, "magnetic_order": "none", "formation_energy_with_spin_orbit_eV_per_atom": -1.864, "band_gap_with_spin_orbit_eV": 4.02, "least_direct_gap_with_spin_orbit_eV": 4.06, "dimensions_of_bonding": 3, "is_polar": false, "nearest_neighbours_Å": {"C–O": 1.25, "Au–O": 2.02, "La–O": 2.4}, "neighbours": {"La": "8 O at 2.40 to 2.73 Å", "Au": "2 O at 2.02 Å (172° apart)", "C": "3 O (1 at 1.25, 1 at 1.29 and 1 at 1.31 Å)", "O1": "1 C at 1.29 Å and 2 La at 2.48 and 2.51 Å", "O2": "1 C at 1.25 Å and 1 La at 2.40 Å", "O3": "1 C at 1.31 Å, 1 Au at 2.02 Å (C–O–Au 125°) and 1 La at 2.73 Å"}, "lowest_mixture_of_other_formulas": [{"formula": "La2(CO3)3", "space_group": "I2_13", "share_of_atoms": 0.7, "formation_energy_eV_per_atom": -2.454, "structure_is_from": "our own calculations"}, {"formula": "CO2", "space_group": "Pa-3", "share_of_atoms": 0.15, "formation_energy_eV_per_atom": -1.365, "structure_is_from": "the Materials Project"}, {"formula": "Au2O3", "space_group": "Fdd2", "share_of_atoms": 0.083, "formation_energy_eV_per_atom": -0.144, "structure_is_from": "the Materials Project"}, {"formula": "Au", "share_of_atoms": 0.067}], "energy_above_that_mixture_meV_per_atom": 64}, "notes_on_the_results": {"notes": ["Through its 8 O, La shares edges with 2 La and 2 C, and corners with 4 C. Through its 3 O, C shares an edge with 1 La, and corners with 2 La. That count leaves out Au.", "The formation energy is relative to double hcp La, fcc Au, graphite and O₂ molecules.", "No moments survive from a start with parallel spins.", "The band gap is indirect, from the zone-boundary point k = (0, 1, 0) to Γ. The least direct gap lies at Γ. Here k is in the reciprocal axes of the conventional cell."]}, "run_times": {"relaxation_and_ground_state": ["The learned potential PET-MAD, first guess at the structure, which DFT may not use (20 atoms): 10 s on 4 vCPUs (Intel Xeon).", "r²SCAN single point, 2 runs (20 atoms): 12 s (24 k-points) and 16 s (32 k-points, spin-polarised) on 4 vCPUs (AMD EPYC).", "r²SCAN single point (20 atoms, 128 k-points): 8 s on 16 vCPUs (AMD EPYC).", "r²SCAN relaxation (20 atoms, 32 k-points, 10 steps): 13 s on 16 vCPUs (AMD EPYC).", "r²SCAN single point with band energies (20 atoms, 32 k-points, bands at 75 k-points): 11 s on 16 vCPUs (AMD EPYC).", "r²SCAN single point with band energies (20 atoms, 32 k-points, bands at 10 k-points): 21 s on 4 vCPUs (AMD EPYC).", "r²SCAN+SOC single point with band energies, 2 runs (20 atoms, 24 k-points): 11 s (bands at 11 k-points) and 11 s (with a search for the band edges over many further k-points) on 16 vCPUs (AMD EPYC).", "Together these used 18 vCPU-minutes."]}}